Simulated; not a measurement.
{"formula": "C12H20", "space_group": "P-1", "property": "spin–orbit splittings at the band edges", "method": {"name": "r²SCAN with spin–orbit coupling", "program": "dft", "known_error": "In our tests on 11 semiconductors with no atom heavier than tellurium, r²SCAN's split-off energies were typically 5% under the measured ones (in Carrier and Wei, arXiv:cond-mat/0403409), while its gaps are usually too narrow, and its spin splittings have had only one test against measurement (Sakano et al., arXiv:1205.3005)."}, "notes": ["The bands, and so the gap, were made self-consistent with spin–orbit coupling, with no atom moved.", "The crystal has an inversion, which with time reversal keeps every level twofold, so no band's spins are split.", "The remaining notes are on the crystal's structure and ground state.", "In a crystal of molecules, the gap in r²SCAN+rVV10 was typically 35 to 45% narrower than by G₀W₀ in our tests."], "values": {"r²SCAN_gap_without_the_coupling_eV": 4.18, "r²SCAN_gap_with_the_coupling_eV": 4.18, "valence_top_at": "Γ", "conduction_bottom_at": "Γ", "valence_spin_splitting_meV": 0, "valence_spin_splitting_coefficient_α_eV_Å": 0, "conduction_spin_splitting_meV": 0, "conduction_spin_splitting_coefficient_α_eV_Å": 0}, "structure": {"cell": {"a": 5.114, "b": 6.048, "c": 8.229, "alpha": 71.07, "beta": 76, "gamma": 74.88}, "sites": [["C", "2i", 0.0059, 0.416, 0.2872], ["C", "2i", 0.0316, 0.4493, 0.5807], ["C", "2i", 0.1486, 0.1876, 0.6514], ["C", "2i", 0.2583, 0.5427, 0.7848], ["C", "2i", 0.3673, 0.2779, 0.8599], ["C", "2i", 0.4134, 0.147, 0.7224], ["H", "2i", -0.0037, 0.1087, 0.76], ["H", "2i", 0.0794, 0.2255, 0.3393], ["H", "2i", 0.165, 0.4791, 0.1771], ["H", "2i", 0.1866, 0.0896, 0.5551], ["H", "2i", 0.2184, 0.6383, 0.8835], ["H", "2i", 0.2182, 0.2036, 0.9725], ["H", "2i", 0.4156, 0.6182, 0.6796], ["H", "2i", 0.426, 0.7875, 0.3849], ["H", "2i", 0.4421, 0.7502, 0.0912], ["H", "2i", 0.4864, 0.9559, 0.7763]], "relaxed_in": "r²SCAN+rVV10", "starting_structure": "a measured one from the Crystallography Open Database"}, "ground_state": {"method": "r²SCAN+rVV10", "program": "dft", "energy_above_hull_meV_per_atom": 68, "magnetic_order": "none"}, "notes_on_the_results": {"notes": ["Without the coupling, neither edge is a threefold level that lies clear of the other bands, so no split-off energy is given.", "The remaining notes are on the crystal's structure and ground state.", "Its volume ends 6% smaller than in the measured structure from which it began. The calculation leaves out thermal and zero-point expansion."]}, "run_times": {"this_property": ["r²SCAN single point, 2 runs (32 atoms): 5 s (48 k-points) and 8 s (168 k-points) on 16 vCPUs (AMD EPYC).", "r²SCAN single point with band energies, 2 runs (32 atoms, 48 k-points): 5 s (bands at 7 k-points) and 8 s (bands at 154 k-points) on 16 vCPUs (AMD EPYC).", "r²SCAN+SOC single point with band energies (32 atoms, 48 k-points, with a search for the band edges over many further k-points): 10 s on 16 vCPUs (AMD EPYC).", "Together these used 9.6 vCPU-minutes."]}}